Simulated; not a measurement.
{"formula": "Hf5GaSn3", "space_group": "P6_3/mcm", "property": "shifts of the vibrations at Γ with pressure", "method": {"name": "harmonic modes at Γ, from force constants by perturbation theory in r²SCAN, in cells with 2% less and more volume, with the shape and atoms relaxed", "program": "The DFT code, with our own scripts for the modes and their slopes", "known_error": "In our only test on a metal, Sb, the slope was nearly twice the measured one, while in 14 insulators without moments, half of 62 measured slopes, all under 10 cm⁻¹ per GPa, were met within 0.4."}, "notes": ["A Grüneisen parameter is −d ln ν/d ln V, and a slope is that times the frequency over the bulk modulus, both at zero pressure and 0 K.", "In our tests, two codes' Grüneisen parameters differed by up to 0.15 for lines above 170 cm⁻¹, and mostly by up to 0.4 for those from 90 to 150, and none under 90 was compared. For a line near 90 cm⁻¹ that pressure softens fast, they were −5.9 and −4.4.", "In our tests on 20 non-magnetic metals in r²SCAN, 1.5 times the k-points along each axis changed the highest line's Grüneisen parameter by 3% or less in 18, and by 10 and 14% in the other two.", "The k-points can move a metal's low modes far: in our tests a denser mesh raised one by half in one metal, and made a large imaginary one real in another.", "The values leave out spin–orbit coupling."], "caution": "Some of these results are doubtful; see the notes after them.", "structure": {"cell": {"a": 8.598, "c": 5.807}, "sites": [["Hf", "4d", "1/3", "2/3", 0], ["Hf", "6g", 0.2656, 0, 0.25], ["Ga", "2b", 0, 0, 0], ["Sn", "6g", 0.6101, 0, 0.25]], "relaxed_in": "r²SCAN", "starting_structure": "a calculated one from the Materials Project"}, "values": {"highest_mode_slope_cm-1_per_GPa": 2.3, "highest_mode_gruneisen_parameter": 1.25, "least_gruneisen_parameter_of_modes_from_50_cm-1": 1.0, "modes": [{"frequency_cm-1": 58, "symmetry": "B1u", "allowed_in": "neither Raman nor infrared", "gruneisen_parameter": 1.9, "slope_cm-1_per_GPa": 0.9, "kinetic_energy_and_motion": "Hf 66%, Ga 17%, Sn 16%"}, {"frequency_cm-1": 61, "symmetry": "E2u", "allowed_in": "neither Raman nor infrared", "gruneisen_parameter": 1.3, "slope_cm-1_per_GPa": 0.7, "kinetic_energy_and_motion": "Hf 69%, Sn 25%"}, {"frequency_cm-1": 70, "symmetry": "E1g", "allowed_in": "Raman", "gruneisen_parameter": 1.0, "slope_cm-1_per_GPa": 0.6, "kinetic_energy_and_motion": "Hf 63%, Sn 37%"}, {"frequency_cm-1": 76, "symmetry": "E2g", "allowed_in": "Raman", "gruneisen_parameter": 1.9, "slope_cm-1_per_GPa": 1.2, "kinetic_energy_and_motion": "Hf 73%, Sn 27%"}, {"frequency_cm-1": 83, "symmetry": "E1u", "allowed_in": "infrared", "gruneisen_parameter": 1.9, "slope_cm-1_per_GPa": 1.2, "kinetic_energy_and_motion": "Hf 72%, Ga 16%"}, {"frequency_cm-1": 86, "symmetry": "A2g", "allowed_in": "neither Raman nor infrared", "gruneisen_parameter": 1.9, "slope_cm-1_per_GPa": 1.4, "kinetic_energy_and_motion": "Hf 76%, Sn 24%"}, {"frequency_cm-1": 91, "symmetry": "B2g", "allowed_in": "neither Raman nor infrared", "gruneisen_parameter": 1.1, "slope_cm-1_per_GPa": 0.8, "kinetic_energy_and_motion": "Hf 75%, Sn 25%"}, {"frequency_cm-1": 94, "symmetry": "B2u", "allowed_in": "neither Raman nor infrared", "gruneisen_parameter": 1.8, "slope_cm-1_per_GPa": 1.4, "kinetic_energy_and_motion": "Hf 80%, Sn 20%"}, {"frequency_cm-1": 98, "symmetry": "B1g", "allowed_in": "neither Raman nor infrared", "gruneisen_parameter": 1.6, "slope_cm-1_per_GPa": 1.3, "kinetic_energy_and_motion": "Hf 100%"}, {"frequency_cm-1": 100, "symmetry": "E1u", "allowed_in": "infrared", "gruneisen_parameter": 2.1, "slope_cm-1_per_GPa": 1.7, "kinetic_energy_and_motion": "Hf 85%"}, {"frequency_cm-1": 101, "symmetry": "A2u", "allowed_in": "infrared", "gruneisen_parameter": 1.8, "slope_cm-1_per_GPa": 1.5, "kinetic_energy_and_motion": "Hf 91%"}, {"frequency_cm-1": 101, "symmetry": "E2g", "allowed_in": "Raman", "gruneisen_parameter": 1.9, "slope_cm-1_per_GPa": 1.6, "kinetic_energy_and_motion": "Hf 87%"}, {"frequency_cm-1": 117, "symmetry": "E1g", "allowed_in": "Raman", "gruneisen_parameter": 1.6, "slope_cm-1_per_GPa": 1.5, "kinetic_energy_and_motion": "Hf 100%"}, {"frequency_cm-1": 118, "symmetry": "A1g", "allowed_in": "Raman", "gruneisen_parameter": 1.3, "slope_cm-1_per_GPa": 1.3, "kinetic_energy_and_motion": "Hf 65%, Sn 35%"}, {"frequency_cm-1": 120, "symmetry": "E2u", "allowed_in": "neither Raman nor infrared", "gruneisen_parameter": 1.7, "slope_cm-1_per_GPa": 1.6, "kinetic_energy_and_motion": "Hf 90%"}, {"frequency_cm-1": 132, "symmetry": "E2g", "allowed_in": "Raman", "gruneisen_parameter": 1.7, "slope_cm-1_per_GPa": 1.8, "kinetic_energy_and_motion": "Hf 95%"}, {"frequency_cm-1": 135, "symmetry": "E2u", "allowed_in": "neither Raman nor infrared", "gruneisen_parameter": 2.0, "slope_cm-1_per_GPa": 2.2, "kinetic_energy_and_motion": "Sn 66%, Hf 31%"}, {"frequency_cm-1": 135, "symmetry": "A2u", "allowed_in": "infrared", "gruneisen_parameter": 1.9, "slope_cm-1_per_GPa": 2.1, "kinetic_energy_and_motion": "Sn 71%, Hf 25%"}, {"frequency_cm-1": 148, "symmetry": "B2g", "allowed_in": "neither Raman nor infrared", "gruneisen_parameter": 2.1, "slope_cm-1_per_GPa": 2.5, "kinetic_energy_and_motion": "Sn 75%, Hf 25%"}, {"frequency_cm-1": 155, "symmetry": "A2g", "allowed_in": "neither Raman nor infrared", "gruneisen_parameter": 1.5, "slope_cm-1_per_GPa": 1.8, "kinetic_energy_and_motion": "Hf 55%, Sn 45%"}, {"frequency_cm-1": 156, "symmetry": "B1u", "allowed_in": "neither Raman nor infrared", "gruneisen_parameter": 1.6, "slope_cm-1_per_GPa": 2.0, "kinetic_energy_and_motion": "Sn 74%, Ga 16%"}, {"frequency_cm-1": 158, "symmetry": "E1g", "allowed_in": "Raman", "gruneisen_parameter": 2.0, "slope_cm-1_per_GPa": 2.6, "kinetic_energy_and_motion": "Sn 63%, Hf 37%"}, {"frequency_cm-1": 164, "symmetry": "E2g", "allowed_in": "Raman", "gruneisen_parameter": 1.7, "slope_cm-1_per_GPa": 2.3, "kinetic_energy_and_motion": "Sn 85%"}, {"frequency_cm-1": 167, "symmetry": "E1u", "allowed_in": "infrared", "gruneisen_parameter": 1.7, "slope_cm-1_per_GPa": 2.3, "kinetic_energy_and_motion": "Sn 76%, Hf 23%"}, {"frequency_cm-1": 173, "symmetry": "B2u", "allowed_in": "neither Raman nor infrared", "gruneisen_parameter": 1.78, "slope_cm-1_per_GPa": 2.5, "kinetic_energy_and_motion": "Sn 80%, Hf 20%"}, {"frequency_cm-1": 175, "symmetry": "A1g", "allowed_in": "Raman", "gruneisen_parameter": 1.75, "slope_cm-1_per_GPa": 2.5, "kinetic_energy_and_motion": "Sn 65%, Hf 35%"}, {"frequency_cm-1": 176, "symmetry": "E2g", "allowed_in": "Raman", "gruneisen_parameter": 1.78, "slope_cm-1_per_GPa": 2.5, "kinetic_energy_and_motion": "Sn 70%, Hf 30%"}, {"frequency_cm-1": 177, "symmetry": "E1u", "allowed_in": "infrared", "gruneisen_parameter": 1.74, "slope_cm-1_per_GPa": 2.5, "kinetic_energy_and_motion": "Sn 71%, Hf 28%"}, {"frequency_cm-1": 188, "symmetry": "B1u", "allowed_in": "neither Raman nor infrared", "gruneisen_parameter": 1.65, "slope_cm-1_per_GPa": 2.5, "kinetic_energy_and_motion": "Hf 95%"}, {"frequency_cm-1": 192, "symmetry": "A2u", "allowed_in": "infrared", "gruneisen_parameter": 1.2, "slope_cm-1_per_GPa": 1.9, "kinetic_energy_and_motion": "Ga 83%, Hf 16%"}, {"frequency_cm-1": 201, "symmetry": "A2g", "allowed_in": "neither Raman nor infrared", "gruneisen_parameter": 1.7, "slope_cm-1_per_GPa": 2.8, "kinetic_energy_and_motion": "Hf 69%, Sn 31%"}, {"frequency_cm-1": 211, "symmetry": "E2u", "allowed_in": "neither Raman nor infrared", "gruneisen_parameter": 1.24, "slope_cm-1_per_GPa": 2.1, "kinetic_energy_and_motion": "Ga 90%"}, {"frequency_cm-1": 228, "symmetry": "B1u", "allowed_in": "neither Raman nor infrared", "gruneisen_parameter": 1.45, "slope_cm-1_per_GPa": 2.7, "kinetic_energy_and_motion": "Ga 67%, Hf 28%"}, {"frequency_cm-1": 229, "symmetry": "E1u", "allowed_in": "infrared", "gruneisen_parameter": 1.25, "slope_cm-1_per_GPa": 2.3, "kinetic_energy_and_motion": "Ga 76%, Hf 24%"}], "bulk_modulus_GPa": 124, "percent_change_of_axes_for_1_percent_of_volume": {"a": 0.33, "c": 0.34}}, "ground_state": {"method": "r²SCAN", "program": "dft", "energy_above_hull_meV_per_atom": 0, "magnetic_order": "none"}, "notes_on_the_results": {"notes": ["If it's really a metal, free electrons largely hide the infrared lines.", "A separate calculation of its harmonic spectrum, by frozen waves, found no imaginary mode at its own wavevectors."]}, "run_times": {"this_property": ["r²SCAN relaxation in a fixed cell, 5 runs (18 atoms, 324 k-points): from 22 s to 63 s (both of those: 3 steps) on 16 vCPUs, summing to 2.9 min.", "r²SCAN DFPT Γ-point phonons with their ground state, 3 runs (18 atoms, 324 k-points): 68 min to 2.8 h each on 16 vCPUs, summing to 6.3 h.", "Together these used 102 vCPU-hours."]}}